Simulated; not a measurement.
{"film": "amorphous In–Zn oxide (In:Zn = 1:1)", "defect": "one added H", "method": "Plane-wave PAW DFT in VASP 6.6.1, with the potentials In_d, Ga_d_GW, Zn, O and H, at 450 eV, in a periodic amorphous cell of about 72 metal atoms, made self-consistent at the one k-point (¼, ¼, ¼). Each run begins with a rough one in PBEsol, which in a charged cell gives a BRMIX warning, as it starts from neutral atoms. Every run is a single point at a structure that r²SCAN relaxed in our DFT code, in a cell that a learned potential had quenched. A defect's structure is a minimum from a search about one site. It needn't be the lowest there, nor its charge the stable one. The cell has one defect for about 100 O, and a uniform background cancels any charge. Its O are matched to the perfect film's by the least movement, which also names any vacant site, and a distance from the defect is from the nearest of that site and its H. r²SCAN and LAK are meta-GGAs, and HSE06 is a screened hybrid. A shift is a core electron's binding energy, as XPS sees it, less its element's mean in the perfect cell. An initial-state shift has no hole, and is that of the depth of r²SCAN's 1s level, for the metals too. A shift with the hole comes from the cost in total energy of taking an electron from one atom's O 1s, In 3d, Ga 2p or Zn 2p shell and out of the cell, while the valence electrons relax, without spin, and the atoms and the other core electrons are held. That cost less the 1s level's depth is set against its mean over eight O, or two atoms of that metal, drawn at random from the perfect cell, and the difference is added to the initial-state shift. A defect's cell is aligned with the perfect one on the levels of the half of the atoms that lie furthest from the defect. The atoms described are any hydroxyl's O, the nearest metal to any H on metal and, where electrons are trapped, the nearby metal or pair of metals whose spheres gain most s electrons in r²SCAN. Beside an H, those must also match the metals that hold the electrons in our DFT code. If that leaves no O or no metal, the most changed one is added, which is that within 4 Å whose 1s level the defect moves most, up or down. In, Ga and Zn count as bonded to O within 2.65, 2.35 and 2.5 Å, and to H within 2.45, 2.2 and 2.25, and H to O within 1.3.", "film's_making": "The film is modelled by 7 cubic, periodic and stoichiometric cells of 162 atoms, with no surface and no hydrogen of their own. A learned potential cooled each from a melt, at 10 K/ps from 1,900 to 700 K, at no pressure. 5 more of this film's cells were dropped for beginning to crystallise. r²SCAN relaxed the cells to zero pressure, though a cube keeps a shear stress of about 1 GPa, and aged them: it put a vacancy (neutral, and +2) or a proton at each O, or a hydride beside each metal atom, relaxed, undid that and relaxed again, and kept any form that was over 0.04 eV lower with no O–O or metal–metal bond. A wider search can still find lower ones. A sputtered or ALD film isn't made so, and its structure may differ.", "known_errors": "An initial-state shift can have the wrong sign beside a defect: in our first 450 or so defects, r²SCAN's hole added 0.4 to 1.0 eV at a hydroxyl, and took 0.3 to 1.0 eV from a metal with trapped electrons, 0.2 ± 0.1 from a hydride's metal and 0.1 ± 0.2 from an O beside a vacancy. Beside a charged defect that was alone, with no free carriers, the shifts would be roughly 0.2 eV higher for each positive charge and lower for each negative one, which can be 100% of them, and that isn't added. The few drawn atoms leave the zero of the shifts with a hole unsure by about 0.04 eV, or 8% of a shift of 0.5 eV. In five defects' cells, a cutoff of 600 eV or four k-points moved r²SCAN's shifts by at most 0.01 eV, or 2% of their mean size. Between gases, such shifts were within about 5% of those of PySCF with all electrons, though each metal had only two or three gases. No larger cell was tried, and no second code has repeated a film.", "lab_check": "Against hydroxyls' measured O 1s shifts in eight crystalline hydroxides and oxyhydroxides, r²SCAN's were 14% (0.16 eV) off on average, mostly too small, which passes our bar of 25%. LAK's and HSE06's were 12% off. In amorphous InGaZnO₄, ZnGa₂O₄ and ZnAl₂O₄, seven separations of O 1s from a metal's line, less the same in that metal's own oxide, were 92% (0.23 eV) off in r²SCAN, which misses that bar, though the sources themselves scatter by 0.1 to 0.3 eV. The shifts of metal–metal bonds in GaSe and InSe had the right sign and were 33% too small, but are too few for a test. No shift at a vacancy or a hydride was checked.", "series": "XPS shifts: added H atoms in amorphous In–Zn oxide (In:Zn = 1:1)", "cell": {"name": "cell 4, site 161, from a search of the whole cell", "atoms_with_no_defect": "In36 Zn36 O90", "side_Å": 12.76, "film's_density_g/cm³": 6.32}, "charge": "−1", "hydrogen_is": "a hydroxyl", "atoms_within_4_Å_of_the_defect_or_described_below,_by_their_numbers_in_this_cell,_xyz_in_Å": "H 162: 0.00 0.00 0.00; O 158: 0.65 -0.33 -0.69; O 104: -1.43 0.48 0.63; In 21: -0.90 -1.34 -1.98; Zn 64: 1.40 -2.16 -0.03; In 16: -1.49 2.01 -0.87; In 30: 2.28 1.38 -1.06; Zn 54: -2.70 -0.97 0.40; O 160: 0.42 2.40 -1.56; In 10: 1.56 0.15 2.44; O 102: 2.15 1.70 1.03; O 161: -0.27 -3.00 -0.62; O 72: 2.56 -1.46 1.36; O 151: -1.38 0.44 -2.91; O 101: 0.08 1.58 2.97; Zn 68: 0.33 1.30 -3.21; In 34: -2.09 1.74 2.31; O 95: -1.09 3.26 1.03; O 136: -2.94 -1.66 -1.49; O 96: -2.29 -2.49 1.47; O 78: 2.13 0.58 -3.01; O 137: 0.59 -2.35 -3.05; In 7: 0.85 3.37 1.87; O 147: 2.90 -2.34 -1.36; In 22: -4.13 1.85 -0.58", "about_this_form": ["Unlike most, this form came from a search of the whole cell, and its H lies within 3.5 Å of the site.", "Its H is bonded as at charge +1, and metals nearby trap the two further electrons. Except in Ga-rich films with no In, such forms nearly always lie over their site's form at +1 in HSE06, even with the Fermi level at the conduction edge.", "The film doesn't go back once this defect is undone, so its changes include a lasting rearrangement."], "atoms": [{"line": "O 1s of atom 158", "is": "a hydroxyl's O", "neighbours_(and_how_many_O_each_metal_has)": "Zn at 2.08 Å (4 O), In at 2.25 Å (5 O), In at 2.39 Å (6 O); H at 1.002 Å", "from_the_defect_Å": 1.0, "in_the_perfect_film": "Zn at 2.09 Å (4 O), In at 2.21 Å (5 O), In at 2.33 Å (6 O), In at 2.34 Å (6 O)", "moved_from_there_Å": 0.33, "initial-state_shift_in_r²SCAN_eV": 0.51, "of_which_the_change_from_the_perfect_film_eV": 0.81, "shift_with_the_hole_eV": {"r²SCAN": 1.11, "LAK": 1.24, "HSE06": 1.12}}, {"line": "In 3d of atom 16", "is": "a metal with a share of the trapped electrons", "neighbours": "O at 2.07, 2.15, 2.31 and 2.58 Å; nearest metal In at 2.67 Å", "from_the_defect_Å": 2.65, "in_the_perfect_film": "O at 2.04, 2.06, 2.14, 2.32, 2.33 and 2.49 Å; nearest metal Zn at 2.94 Å", "moved_from_there_Å": 0.53, "s_electrons_gained_in_r²SCAN": 0.17, "initial-state_shift_in_r²SCAN_eV": 0.5, "of_which_the_change_from_the_perfect_film_eV": 0.43, "shift_with_the_hole_eV": {"r²SCAN": -0.03, "LAK": -0.03, "HSE06": -0.09}}, {"line": "In 3d of atom 22", "is": "a metal with a share of the trapped electrons", "neighbours": "O at 2.10, 2.13, 2.15 and 2.26 Å; nearest metal In at 2.67 Å", "from_the_defect_Å": 4.56, "in_the_perfect_film": "O at 2.05, 2.08, 2.13, 2.13 and 2.25 Å; nearest metal In at 3.07 Å", "moved_from_there_Å": 0.4, "s_electrons_gained_in_r²SCAN": 0.07, "initial-state_shift_in_r²SCAN_eV": 0.12, "of_which_the_change_from_the_perfect_film_eV": 0.14, "shift_with_the_hole_eV": {"r²SCAN": -0.31, "LAK": -0.36, "HSE06": -0.39}}], "other_atoms_within_4_Å": {"columns": "the atom (and its neighbours), its distance from the defect in Å, its initial-state shift in r²SCAN, and the change in that from the perfect film, in eV", "rows": ["O 104 (In2Zn, was In3Zn) 1.64 -0.20 -0.35", "In 21 (5 O) 2.55 0.40 0.33", "Zn 64 (4 O) 2.58 0.12 0.10", "In 30 (6 O) 2.87 0.07 0.17", "Zn 54 (4 O) 2.89 -0.15 -0.27", "O 160 (In2Zn2) 2.89 0.44 0.22", "In 10 (5 O) 2.90 0.03 0.17", "O 102 (In4) 2.93 0.20 0.23", "O 161 (InZn3) 3.08 0.15 0.08", "O 72 (In3Zn) 3.25 -0.22 0.05", "O 151 (In2Zn2) 3.25 0.11 0.18", "O 101 (In4) 3.37 -0.18 -0.06", "Zn 68 (4 O) 3.48 0.07 0.02", "In 34 (6 O) 3.57 -0.14 0.07", "O 95 (In4) 3.59 0.23 0.01", "O 136 (InZn3) 3.69 0.28 -0.05", "O 96 (Zn4) 3.69 -0.16 -0.17", "O 78 (InZn3) 3.73 -0.08 0.07", "O 137 (In2Zn2) 3.90 0.15 0.09", "In 7 (6 O) 3.95 -0.16 0.16", "O 147 (In2Zn2) 3.97 0.22 0.05"]}, "initial-state_shifts_in_r²SCAN_of_the_cell's_89_O_other_than_a_hydroxyl's": {"mean_change_from_the_perfect_film_of_the_13_within_4_Å_eV": 0.03, "greatest_eV": {"here": 0.65, "at_the_same_sites_in_the_perfect_film": 0.66}, "number_over_+0.8_eV": {"here": 0, "at_the_same_sites_in_the_perfect_film": 0}}, "rough_addition_to_the_shifts_beside_the_defect_if_it_were_alone,_with_no_background_or_free_carriers,_as_a_point_charge_in_the_film's_calculated_static_permittivity_eV": -0.18, "mean_seconds_for_one_hole_on_16_vCPUs,_with_the_last_two_starting_from_r²SCAN's_orbitals": {"the start in PBEsol": 153, "r²SCAN": 352, "LAK": 356, "HSE06": 1842}, "run_times": ["r²SCAN ground state, with core levels and field gradients, in VASP, 2 runs (162 to 163 atoms): 439 to 1,115 s each on 16 vCPUs (Intel Xeon).", "single points with a core hole in r²SCAN, then LAK, then HSE06, in VASP, 3 runs (163 atoms): 2,434 to 2,962 s each on 16 vCPUs (AMD EPYC).", "LAK ground state, with core levels and field gradients, in VASP (163 atoms): 1,265 s on 16 vCPUs (AMD EPYC).", "HSE06 ground state, with core levels and field gradients, in VASP (163 atoms): 2,526 s on 16 vCPUs (Intel Xeon)."]}